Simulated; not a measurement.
{"material": "HfO2 with Si on 6.25% of the cation sites, as a (001) film at -3% biaxial strain", "wanted": "its permittivity, stiffness and piezoelectric constants", "series": ["Fluorite oxides with 2 Si on cation sites, in a cell of 32 formula units, as a (001) film at -3% strain: the host changes", "HfO2 with 2 Si on cation sites, in a cell of 32 formula units, as a (001) film: the strain changes", "HfO2 with 2 X on cation sites, in a cell of 32 formula units, as a (001) film at -3% strain: the element X changes"], "method": "Plane-wave PAW DFT in our DFT code, at 0 K, in a neutral periodic cell of 32 formula units, Hf30Si2O64, with a smooth cutoff centred at 570 eV (510 in HSE06). Structures were searched with the learned potential PET-MAD, and relaxed on the forces of r²SCAN+rVV10. The cations are in one fixed quasi-random arrangement. The search for the tetragonal phase leans against forms in which Hf and Zr lose their eighth bond, so such a form can lie lower. The film is a bulk cell with no surfaces, whose plane is held at this strain from the same composition's stress-free polar phase (positive is tensile). It can stretch and shear out of that plane. The other phases are clamped to that plane, each in the lowest of the orientations that fit it best. One that wasn't found may last in an orientation that fits less well. Values in r²SCAN, PBEsol and LDA are each relaxed again in that functional, on its own lattice. Gaps are between the last filled and the first empty level on four k-points that include Γ, after a search for lower electronic states, and HSE06's are on the r²SCAN+rVV10 structures. Optical permittivities and Born charges are by perturbation theory, on k-points that our DFT code refines. The ions' harmonic response, the stiffness and the Berry phases are by finite differences on the k-point (¼, ¼, ¼).", "definitions": "Permittivities are relative and at fixed strain, stiffnesses are at fixed field, and piezoelectric constants are the proper ones. All are those of one domain, with no part from moving walls, hopping defects or a change of phase. Axes 1, 2 and 3 are x, y and z, which lie along or near each cell's a, b and c. In the polar phase a is the long axis, and c points along the polarisation as counted from the fluorite structure. The tetragonal phase has a cell like the fluorite's, and its fourfold axis is that of its largest shift, which is usually a. d33f is along the normal of the film, with the plane across it clamped. A mean is a third of the trace. Stiffnesses are the slopes of the stress in the strained state, and C13 is that of σ3. The effective polar frequency is that at which one vibration with all the Born charges' strength would give the ions' part of the permittivity. The shifts are means along axis 3, for a field or a strain along it, and linearity is tested only there. Coordinations are Hoppe's effective ones.", "known_errors": ["Mean errors of r²SCAN+rVV10 against measurements at room temperature, with marks that were set beforehand: monoclinic and polar fluorites' static permittivity, 17% on 4 values (mark 25%); bulk yttria-stabilised zirconia's static permittivity, 21% on 4 values (mark 20%) and 44% on 1 change with doping, which misses; doped tetragonal and cubic films' static permittivity, 41% on 6 values (mark 25%), which misses; yttria-stabilised zirconia's optical permittivity, 9% on 1 value (mark 10%).", "For HfO2 and its alloys alone, the sizes were off by these amounts: static permittivity −31 to +145% (8 values).", "For ZrO2 and its alloys alone, the sizes were off by these amounts: static permittivity −11 to +27% (6 values); optical permittivity +9% (1 value).", "Laboratories differ by up to about half on these permittivities. Stiffnesses, piezoelectric constants, strained films and uncompensated vacancies weren't checked against measurements.", "Against denser k-meshes, in one or two doped cells, the semilocal permittivities, stiffnesses and e33 moved by 0.2% at most, and the shears' e by under 2%, but the one k-point splits tetragonal HfO2's two equal principal values by up to 6%.", "In 16 polar cells VASP, along our DFT code's patterns of shifts, differed on average by 2.9% in the ions' part of ε33, 3.7% in e33 and 0.6% in C33.", "In 3 doped hafnias, the standard deviation between two or three quasi-random arrangements was 0 to 2% in the monoclinic phase's mean static permittivity, 1 to 5% in the polar one's, 18 to 39% in the tetragonal one's and 7 to 43% in e33.", "In 5 doped zirconias, the standard deviation between two or three quasi-random arrangements was 0 to 1% in the monoclinic phase's mean static permittivity, 1 to 10% in the polar one's, 2 to 7% in the tetragonal one's and 3 to 32% in e33."], "doubts": ["Some of these results are doubtful; see the notes after them."], "phases": {"polar orthorhombic (Pca2₁)": {"mean_static_permittivity": {"r²SCAN+rVV10": 19.7, "r²SCAN": 20.4, "PBEsol": 20.8, "LDA": 19.7}, "static_permittivity_normal_to_the_film": {"r²SCAN+rVV10": 22.2, "r²SCAN": 23.1, "PBEsol": 23.1, "LDA": 21.6}, "static_permittivity_11_22_33": {"r²SCAN+rVV10": [17.5, 19.4, 22.2], "r²SCAN": [18.1, 19.9, 23.1], "PBEsol": [18.4, 20.8, 23.1], "LDA": [17.5, 20.0, 21.6]}, "mean_optical_permittivity": {"r²SCAN+rVV10": 4.69, "r²SCAN": 4.66, "PBEsol": 5.09, "LDA": 5.12}, "e33_C_per_m2": {"r²SCAN+rVV10": 0.03, "r²SCAN": 0.26, "PBEsol": 0.1, "LDA": -0.22}, "e31_C_per_m2": {"r²SCAN+rVV10": -0.73, "r²SCAN": -0.92, "PBEsol": -0.7, "LDA": -0.57}, "e32_C_per_m2": {"r²SCAN+rVV10": -1.62, "r²SCAN": -1.6, "PBEsol": -1.57, "LDA": -1.56}, "e15_C_per_m2": {"r²SCAN+rVV10": 0.03, "r²SCAN": 0.0, "PBEsol": 0.04, "LDA": 0.07}, "e24_C_per_m2": {"r²SCAN+rVV10": 0.83, "r²SCAN": 0.84, "PBEsol": 0.86, "LDA": 0.88}, "d33f_pm_per_V": {"r²SCAN+rVV10": 0.08, "r²SCAN": 0.69, "PBEsol": 0.27, "LDA": -0.55}, "C11_C22_C33_GPa": {"r²SCAN+rVV10": [478, 392, 390], "r²SCAN": [460, 388, 381], "PBEsol": [456, 374, 372], "LDA": [490, 395, 400]}, "C23_C13_C12_GPa": {"r²SCAN+rVV10": [165, 144, 214], "r²SCAN": [161, 136, 203], "PBEsol": [160, 140, 206], "LDA": [170, 156, 227]}, "C44_C55_C66_GPa": {"r²SCAN+rVV10": [99, 107, 150], "r²SCAN": [97, 103, 144], "PBEsol": [91, 100, 143], "LDA": [96, 108, 153]}, "gap_eV": {"r²SCAN+rVV10": 4.74, "r²SCAN": 4.75, "PBEsol": 4.13, "LDA": 4.1, "HSE06": 5.93}, "lattice_constants_A": {"r²SCAN+rVV10": [5.112, 4.838, 5.133], "r²SCAN": [5.139, 4.847, 5.145], "PBEsol": [5.107, 4.838, 5.134], "LDA": [5.051, 4.8, 5.093]}, "what_explains_them_in_r²SCAN+rVV10": {"angles_deg": [91.4, 90.0, 90.0], "volume_per_cation_site_A3": 31.72, "density_g_per_cm3": 10.525, "by_element": {"Si": {"coordination": 4.7, "bond_A": 1.742, "bader_charge_e": 3.29, "mean_born_charge_e": 4.05, "shift_against_O_pm_per_MV_per_cm": 0.03, "shift_against_O_pm_per_percent_of_strain": -1.81}, "Hf": {"coordination": 6.7, "bond_A": 2.106, "bader_charge_e": 2.72, "mean_born_charge_e": 5.19, "shift_against_O_pm_per_MV_per_cm": 0.73, "shift_against_O_pm_per_percent_of_strain": -0.2}, "O": {"coordination": 3.1, "bond_A": 2.061, "bader_charge_e": -1.38, "mean_born_charge_e": -2.56}}, "mean_stress_in_the_plane_GPa": -12.5, "anions'_mean_polar_shift_A": 0.278, "effective_polar_frequency_per_cm": 332, "ions'_part_of_the_permittivity_33": {"linear": 17.6, "between fields of ±1 MV/cm": 17.6}, "with_the_ions_clamped": {"e33_C_per_m2": 0.57, "C33_GPa": 462}, "ions'_part_of_e33_C_per_m2": {"linear": -0.54, "between strains of ±0.5%": -0.54}}}, "tetragonal (P4₂/nmc)": {"orientation": "It has its fourfold axis along the film's normal.", "mean_static_permittivity": {"r²SCAN+rVV10": 27.3, "r²SCAN": 25.0, "PBEsol": 26.3, "LDA": 28.6}, "static_permittivity_normal_to_the_film": {"r²SCAN+rVV10": 21.6, "r²SCAN": 18.8, "PBEsol": 20.4, "LDA": 20.9}, "static_permittivity's_principal_values": {"r²SCAN+rVV10": [18.8, 25.7, 37.4], "r²SCAN": [18.1, 22.0, 34.9], "PBEsol": [19.1, 25.8, 34.0], "LDA": [18.5, 27.1, 40.3]}, "mean_optical_permittivity": {"r²SCAN+rVV10": 4.61, "r²SCAN": 4.58, "PBEsol": 4.99, "LDA": 5.03}, "gap_eV": {"r²SCAN+rVV10": 4.92, "r²SCAN": 4.96, "PBEsol": 4.34, "LDA": 4.29, "HSE06": 6.11}, "lattice_constants_A": {"r²SCAN+rVV10": [5.112, 4.838, 5.264], "r²SCAN": [5.139, 4.847, 5.291], "PBEsol": [5.107, 4.838, 5.264], "LDA": [5.051, 4.8, 5.202]}, "share_of_Hf_and_Zr_with_eight_bonds_of_those_that_vacancies_allow": {"r²SCAN+rVV10": 0.47, "r²SCAN": 0.27, "PBEsol": 0.47, "LDA": 0.6}, "what_explains_them_in_r²SCAN+rVV10": {"angles_deg": [86.1, 88.6, 90.0], "volume_per_cation_site_A3": 32.46, "density_g_per_cm3": 10.286, "by_element": {"Si": {"coordination": 4.0, "bond_A": 1.658, "bader_charge_e": 3.32, "mean_born_charge_e": 3.91, "shift_against_O_pm_per_MV_per_cm": 0.74}, "Hf": {"coordination": 6.4, "bond_A": 2.106, "bader_charge_e": 2.73, "mean_born_charge_e": 5.15, "shift_against_O_pm_per_MV_per_cm": 0.63}, "O": {"coordination": 3.0, "bond_A": 2.051, "bader_charge_e": -1.38, "mean_born_charge_e": -2.54}}, "mean_stress_in_the_plane_GPa": -7.6, "anions'_mean_tetragonal_shift_along_a_b_c_A": [0.0, 0.03, 0.34], "effective_polar_frequency_per_cm": 263, "ions'_part_of_the_permittivity_33": {"linear": 17.1, "between fields of ±1 MV/cm": 16.6}}}, "monoclinic (P2₁/c)": {"orientation": "It has its long axis (when stress-free) along the film's normal and its twofold axis in the film's plane.", "mean_static_permittivity": {"r²SCAN+rVV10": 17.3, "r²SCAN": 18.0, "PBEsol": 17.9, "LDA": 17.1}, "static_permittivity_normal_to_the_film": {"r²SCAN+rVV10": 14.9, "r²SCAN": 15.4, "PBEsol": 15.4, "LDA": 14.6}, "static_permittivity's_principal_values": {"r²SCAN+rVV10": [14.6, 18.2, 19.1], "r²SCAN": [15.2, 18.7, 20.1], "PBEsol": [15.1, 18.8, 19.9], "LDA": [14.4, 17.9, 19.0]}, "mean_optical_permittivity": {"r²SCAN+rVV10": 4.56, "r²SCAN": 4.52, "PBEsol": 4.94, "LDA": 4.97}, "gap_eV": {"r²SCAN+rVV10": 4.3, "r²SCAN": 4.4, "PBEsol": 3.69, "LDA": 3.62, "HSE06": 5.43}, "lattice_constants_A": {"r²SCAN+rVV10": [5.112, 4.838, 5.36], "r²SCAN": [5.139, 4.847, 5.387], "PBEsol": [5.107, 4.838, 5.363], "LDA": [5.051, 4.8, 5.315]}, "what_explains_them_in_r²SCAN+rVV10": {"angles_deg": [97.3, 90.0, 90.0], "volume_per_cation_site_A3": 32.87, "density_g_per_cm3": 10.157, "by_element": {"Si": {"coordination": 5.5, "bond_A": 1.814, "bader_charge_e": 3.3, "mean_born_charge_e": 4.39, "shift_against_O_pm_per_MV_per_cm": 0.53}, "Hf": {"coordination": 6.4, "bond_A": 2.097, "bader_charge_e": 2.71, "mean_born_charge_e": 5.11, "shift_against_O_pm_per_MV_per_cm": 0.4}, "O": {"coordination": 3.2, "bond_A": 2.067, "bader_charge_e": -1.37, "mean_born_charge_e": -2.53}}, "mean_stress_in_the_plane_GPa": -9.8, "effective_polar_frequency_per_cm": 356, "ions'_part_of_the_permittivity_33": {"linear": 10.5, "between fields of ±1 MV/cm": 10.5}}}}, "changes": {"from": "HfO2 with Si on 6.25% of the cation sites, as a (001) film at 0% biaxial strain", "the polar phase's static permittivity normal to the film": {"r²SCAN+rVV10": -3.7, "r²SCAN": -4.2, "PBEsol": -3.9, "LDA": -3.9, "methods_agree_on_the_sign": "yes"}, "the polar phase's e33, in C/m²": {"r²SCAN+rVV10": 1.95, "r²SCAN": 2.31, "PBEsol": 1.9, "LDA": 1.56, "methods_agree_on_the_sign": "yes"}, "the polar phase's d33 with its plane clamped, in pm/V": {"r²SCAN+rVV10": 4.99, "r²SCAN": 6.11, "PBEsol": 5.09, "LDA": 3.94, "methods_agree_on_the_sign": "yes"}}, "r²SCAN+rVV10_structure_of_the_polar_phase": {"cell_A": [[10.224, 0.0, 0.0], [0.0, 9.676, 0.0], [0.007, -0.259, 10.262]], "fractional_positions": {"Si": "0.9746 0.0199 0.9558; 0.7768 0.5227 0.7029", "Hf": "0.9823 0.9886 0.5077; 0.0120 0.7588 0.7568; 0.0172 0.7609 0.2503; 0.9772 0.4763 0.0040; 0.9895 0.4920 0.4974; 0.0148 0.2709 0.7492; 0.0162 0.2513 0.2526; 0.7626 0.9845 0.7548; 0.7721 0.9840 0.2452; 0.7390 0.7519 0.0032; 0.7291 0.7691 0.4971; 0.7682 0.4851 0.2564; 0.7333 0.2578 0.9996; 0.7357 0.2621 0.5077; 0.4845 0.9834 0.0023; 0.4818 0.9937 0.5034; 0.5145 0.7518 0.7470; 0.5180 0.7566 0.2506; 0.4821 0.4839 0.0087; 0.4823 0.4901 0.5039; 0.5198 0.2653 0.7573; 0.5207 0.2567 0.2553; 0.2668 0.9904 0.7579; 0.2686 0.9841 0.2550; 0.2273 0.7601 0.0068; 0.2322 0.7617 0.5050; 0.2675 0.4913 0.7558; 0.2664 0.4860 0.2508; 0.2324 0.2500 0.9979; 0.2345 0.2590 0.5013", "O": "0.8756 0.8604 0.8863; 0.8753 0.8485 0.6306; 0.8712 0.8531 0.3812; 0.8680 0.8274 0.1376; 0.9165 0.5749 0.7923; 0.8096 0.5892 0.5556; 0.9389 0.5816 0.3152; 0.8086 0.5709 0.0631; 0.8808 0.3316 0.8862; 0.8733 0.3737 0.6364; 0.8742 0.3464 0.3823; 0.8780 0.3398 0.1331; 0.9420 0.0825 0.8069; 0.8134 0.0889 0.5741; 0.9395 0.0788 0.3153; 0.8324 0.0661 0.0397; 0.6203 0.8812 0.8745; 0.6261 0.9050 0.6265; 0.6216 0.9020 0.3745; 0.6309 0.8950 0.1239; 0.6910 0.6445 0.7869; 0.5599 0.6706 0.5578; 0.6872 0.6630 0.3160; 0.5661 0.6606 0.0655; 0.6139 0.3859 0.8926; 0.6436 0.4171 0.6447; 0.6235 0.3983 0.3860; 0.6283 0.3958 0.1358; 0.6849 0.1584 0.8176; 0.5633 0.1748 0.5671; 0.6920 0.1629 0.3182; 0.5745 0.1521 0.0764; 0.3638 0.8504 0.8782; 0.3790 0.8542 0.6300; 0.3722 0.8483 0.3800; 0.3843 0.8490 0.1276; 0.4355 0.5858 0.8240; 0.3144 0.5895 0.5738; 0.4375 0.5818 0.3168; 0.3096 0.5849 0.0726; 0.3655 0.3512 0.8789; 0.3829 0.3544 0.6302; 0.3705 0.3514 0.3795; 0.3803 0.3438 0.1285; 0.4376 0.0885 0.8223; 0.3107 0.0857 0.5706; 0.4378 0.0858 0.3234; 0.3161 0.0822 0.0691; 0.1049 0.9138 0.8963; 0.1247 0.9010 0.6382; 0.1224 0.9002 0.3863; 0.1374 0.8842 0.1413; 0.1790 0.6698 0.8180; 0.0609 0.6683 0.5682; 0.1850 0.6583 0.3250; 0.0599 0.6552 0.0638; 0.1208 0.4061 0.8754; 0.1313 0.4023 0.6256; 0.1213 0.3949 0.3753; 0.1268 0.3826 0.1245; 0.1850 0.1698 0.8087; 0.0574 0.1723 0.5599; 0.1883 0.1623 0.3140; 0.0607 0.1382 0.0436"}}, "notes_on_the_results": {"doubts": ["The methods disagree widely on the polar phase's e33, in C/m²: from -0.22 to 0.26.", "In every method the tetragonal cell has distorted with the cell's own period, and only 27 to 60% of the Hf and Zr that could have eight bonds keep them. That can halve its permittivity."]}, "run_times": ["one phase's search with PET-MAD, and its r²SCAN+rVV10 relaxations in our DFT code, 3 runs (96 atoms): 246 to 544 s each on 4 vCPUs (AMD EPYC).", "one phase's search with PET-MAD, and its r²SCAN+rVV10 relaxations in our DFT code, 3 runs (96 atoms): 341 to 500 s each on 8 vCPUs (AMD EPYC).", "one phase's r²SCAN+rVV10 relaxations in our DFT code as a clamped film, with starts and steps from PET-MAD, 3 runs (96 atoms): 373 to 512 s each on 8 vCPUs (AMD EPYC).", "r²SCAN+rVV10 relaxations and responses to fields and strains, for 3 phases, in our DFT code (96 atoms): 4,233 s on 16 vCPUs (AMD EPYC).", "the phases relaxed again in r²SCAN, in our DFT code, with steps from PET-MAD (96 atoms): 386 s on 8 vCPUs (AMD EPYC).", "r²SCAN relaxations and responses to fields and strains, for 3 phases, in our DFT code (96 atoms): 2,028 s on 16 vCPUs (AMD EPYC).", "the phases relaxed again in PBEsol, in our DFT code, with steps from PET-MAD (96 atoms): 266 s on 8 vCPUs (AMD EPYC).", "PBEsol relaxations and responses to fields and strains, for 3 phases, in our DFT code (96 atoms): 1,926 s on 16 vCPUs (AMD EPYC).", "the phases relaxed again in LDA, in our DFT code, with steps from PET-MAD (96 atoms): 301 s on 8 vCPUs (AMD EPYC).", "LDA relaxations and responses to fields and strains, for 3 phases, in our DFT code (96 atoms): 1,095 s on 16 vCPUs (AMD EPYC).", "HSE06 single points in our DFT code, with a search for lower electronic states (96 atoms): 31 s on one H200."]}